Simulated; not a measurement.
{"formula": "Rb4Ce3TbS8", "space_group": "R-3m", "property": "Bader charges", "method": {"name": "r²SCAN+rVV10, with Bader's analysis of the density", "program": "our DFT code", "known_error": "In our tests on ten compounds of lanthanides with 4f in the core, our DFT code's charge on the lanthanide was 0.03 to 0.08 e higher than VASP's, and no other element's differed by more."}, "notes": ["A Bader charge is not an oxidation state: in a salt it's usually smaller, and in an alloy it also counts how the atoms share the space.", "Our own script averages the atoms' charges, and gives any maximum of the density on a bond between two like atoms of a non-metal or metalloid to those atoms.", "The remaining notes are on the crystal's structure and ground state.", "Tb is calculated as trivalent, with its 4f electrons held in the core, so their moment and levels are left out. Its PAW file is pslibrary's, regenerated with an added f projector that was set by agreement with VASP.", "r²SCAN leaves the 4f electron of trivalent Ce at the Fermi level, which can make an insulator a metal. A partly filled 4f shell has several states in r²SCAN, and a calculation can end in one that is up to 0.1 eV per atom above the lowest.", "r²SCAN+rVV10 can choose the wrong magnetic order, or give one to a crystal that really has none."], "caution": "The crystal's structure or ground state is in some doubt; see the notes after the results.", "values": {"mean_charges_e": {"Rb": 0.8, "Ce": 1.88, "Tb": 1.97, "S": -1.35}, "mean_basin_volumes_Å3": {"Rb": 28.0, "Ce": 20.7, "Tb": 16.7, "S": 34.2}}, "structure": {"cell": {"a": 8.395, "c": 22.815}, "sites": [["Rb", "3a", 0, 0, 0], ["Rb", "9e", 0.5, 0, 0], ["Ce", "9d", 0.5, 0, 0.5], ["Tb", "3b", 0, 0, 0.5], ["S", "6c", 0, 0, 0.2333], ["S", "18h", 0.1624, 0.8376, 0.5658]], "relaxed_in": "r²SCAN+rVV10", "starting_structure": "a calculated one from the Alexandria database"}, "ground_state": {"method": "r²SCAN+rVV10", "program": "our DFT code", "energy_above_hull_meV_per_atom": 4, "magnetic_order_without_the_4f_moments_of_Tb": "antiferromagnetic", "kind_of_order_is_decided_in_this_method": false}, "notes_on_the_results": {"notes": ["The remaining notes are on the crystal's structure and ground state.", "The magnetic order is undecided, since the states that were compared may fill their orbitals differently.", "Beside the open 4f shell of trivalent Ce, the gap in r²SCAN+rVV10 usually opens at the 4f levels, and one of this size was typically a third of HSE06's in our tests."]}, "run_times": {"this_property": ["Our DFT code, r²SCAN+rVV10 single point with Bader charges (32 atoms, 48 k-points, spin-polarised): 3.8 min on 16 vCPUs (AMD EPYC)."]}}